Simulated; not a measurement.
{"formula": "ReFeP", "space_group": "Pnma", "property": "Bader charges", "method": {"name": "r²SCAN, with Bader's analysis of the density", "program": "our DFT code", "known_error": "In our tests on over 100 crystals, our DFT code's and VASP's mean charges of an element differed by 0.01 e in the median, and by about 0.3 e at most, in perchlorates, where our DFT code's match a calculation with all the electrons."}, "notes": ["A Bader charge is not an oxidation state: in a salt it's usually smaller, and in an alloy it also counts how the atoms share the space.", "Our own script averages the atoms' charges, and gives any maximum of the density on a bond between two like atoms of a non-metal or metalloid to those atoms.", "Electrons between the atoms, as in an electride, count as an atom's unless the density has a maximum there.", "The values leave out spin–orbit coupling.", "The remaining notes are on the crystal's structure and ground state.", "r²SCAN puts the magnetic metals Cr, Fe and Co too low in energy beside many of their compounds, so one that has been made can seem unstable, most of all where that element is among its competing phases."], "values": {"mean_charges_e": {"Re": 0.42, "Fe": 0.18, "P": -0.6}, "mean_basin_volumes_Å3": {"Re": 13.9, "Fe": 9.2, "P": 11.7}}, "structure": {"cell": {"a": 5.712, "b": 3.745, "c": 6.518}, "sites": [["Re", "4c", 0.0325, 0.25, 0.1648], ["Fe", "4c", 0.1389, 0.25, 0.568], ["P", "4c", 0.2666, 0.25, 0.8787]], "relaxed_in": "r²SCAN", "starting_structure": "a calculated one from the Materials Cloud three-dimensional crystals database, as copied in the data set Massive Atomic Diversity"}, "ground_state": {"method": "r²SCAN", "program": "our DFT code", "energy_above_hull_meV_per_atom": 51, "magnetic_order": "none"}, "run_times": {"this_property": ["Our DFT code, r²SCAN single point with Bader charges (12 atoms, 648 k-points): 79 s on 4 vCPUs (AMD EPYC)."]}}